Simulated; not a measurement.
{"formula": "Na2SO4", "space_group": "Fddd", "property": "the electronic and static permittivities, Born charges and optical vibrations at Γ", "method": {"name": "the dielectric response, starting from the crystal as relaxed in LDA", "program": "our DFT code", "run_in": "LDA", "as_run": ["Our DFT code calculated the response to a field and the vibrations at Γ by perturbation theory in LDA, for the relaxed crystal."], "by_quantity": ["birefringence: LDA, of the electrons alone, at long wavelengths; in size", "refractive index: LDA, of the electrons alone, at long wavelengths"], "in_general": "Perturbation theory gives the electronic permittivity and, except in most magnets, the Born charges. Where it can't take the ground state's functional, another stands in. Harmonic vibrations give the ions' part. Against measurements, r²SCAN's electronic permittivity was typically 5% off (HSE06's 2%), at worst 31% high or 66% low, and the top frequency 3%. Across 120 crystals, r²SCAN's static permittivity was typically 4% off below 20, and 21% above. Our DFT code gives the electrons' response and force constants. A repeat uses VASP. Our own scripts take slopes where runs give only forces or Berry phases, impose symmetry and sum rules, find the modes, and apply Gonze and Lee's formulas."}, "notes": ["Our DFT code calculated the response to a field and the vibrations at Γ by perturbation theory in LDA, for the relaxed crystal."], "values": {"electronic_permittivity": 2.34, "static_permittivity": 5.3, "refractive_index": 1.529, "birefringence": 0.017, "lowest_optical_vibration_at_Γ_in_cm⁻¹": 85, "highest_vibration_at_Γ_without_the_longitudinal_shift_in_cm⁻¹": 1152, "highest_vibration_at_Γ_with_the_longitudinal_shift_in_cm⁻¹": 1204}, "structure": {"origin_choice": 2, "cell": {"a": 5.753, "b": 9.54, "c": 12.058}, "sites": [["Na", "16f", 0.125, 0.4407, 0.125], ["S", "8a", 0.125, 0.125, 0.125], ["O", "32h", 0.0234, 0.2831, 0.4443]], "relaxed_in": "LDA", "starting_structure": "a measured one from the Crystallography Open Database"}, "notes_on_the_results": {"notes": ["Electronic permittivity ε∞, with the ions held: 2.31 along a, 2.37 along b and 2.34 along c, with a mean of 2.34. Well below the gap and above the vibrations, the mean gives a refractive index of 1.529, and the birefringence is 0.017.", "Born charges in e, as means over directions: Na +1.10, S +3.22, O −1.35 (principal values −2.09, −1.03 and −0.94).", "Static permittivity, with the ions free and the cell held: 5.35 along a, 6.49 along b and 4.09 along c, with a mean of 5.31. Of the 2.97 that the ions add to the mean, 0.81 comes from the vibration at 196 cm⁻¹ (kinetic energy 65% Na and 26% O), 0.61 from that at 150 cm⁻¹ (68% O and 28% Na) and 0.60 from that at 198 cm⁻¹ (56% O and 39% Na). The polar vibrations' mean frequency, weighted by what each adds and taken over inverse squares, is 203 cm⁻¹.", "Optical vibrations at Γ, without the longitudinal shift, run from 85 to 1152 cm⁻¹, and number 39. The lowest one's kinetic energy is 44% O, 42% Na and 14% S, and the highest one's 55% O and 44% S. With the field that a long polar wave brings, the highest frequency in any direction is 1204 cm⁻¹."]}, "run_times": {"this_calculation": ["Our DFT code, LDA DFPT Γ-point phonons, permittivity and Born charges with their ground state (14 atoms, 63 k-points): 2.1 min on 16 vCPUs (AMD EPYC)."]}}